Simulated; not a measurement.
{"formula": "Y2CoSi3", "space_group": "Fmmm", "property": "magnetic ground state among collinear orders", "method": {"name": "r²SCAN", "program": "dft", "known_error": "On metals of V to Ni other than oxides and halides in our tests, it told rightly whether a magnet has a net moment or is an antiferromagnet in 82 of 96, made strong magnets' net moments 14% too large on average, and gave moments to 13 of 22 that have no magnetic order. Its competing phases and elements may have used any of our builds. Put on one zero, their energies agreed within 0.13 meV per atom in nine of ten, but about one magnetic run in fifty ended in another state."}, "notes": ["The moments are spins alone, and a site's is that within a sphere whose radius is about 0.4 of its atom's shortest bond.", "r²SCAN puts the magnetic metals Cr, Fe and Co too low in energy beside many of their compounds, so one that has been made can seem unstable, most of all where that element is among its competing phases.", "Plain r²SCAN's moments in the antiferromagnetic metals that we tested were about right where the measured ones are large, but 1 to 2 μB too high where those are about 2 μB or less. Plain r²SCAN also gives moments, small or large, to many metals that have no magnetic order."], "values": {"magnetic_order": "antiferromagnetic", "kind_of_order_is_decided_in_this_method": false, "net_moment_μB_per_formula_unit": 0.0, "site_moments_μB": {"Co": [0.23, -0.23]}}, "structure": {"cell": {"a": 7.948, "b": 8.107, "c": 13.73}, "sites": [["Y", "8f", 0.25, 0.25, 0.25], ["Y", "8h", 0, 0.2492, 0], ["Co", "8i", 0, 0, 0.1658], ["Si", "8i", 0, 0, 0.3272], ["Si", "16n", 0.241, 0, 0.0864]], "relaxed_in": "r²SCAN", "starting_structure": "a calculated one from the Alexandria database"}, "ground_state": {"method": "r²SCAN", "program": "dft", "energy_above_hull_meV_per_atom": 27}, "notes_on_the_results": {"notes": ["The magnetic order is undecided, since the lowest states are too close to rank with confidence. The values are for one of them. Spins are opposed in all of the Co–Co pairs at 4.55 Å and in none at 4.60 Å. The spins form (011) layers 1.2 to 2.3 Å apart, two up and two down. Only some starts reach its moments, and DFT often gives such a metal moments that the real one lacks, so this one's may not be real.", "This is the lowest state found from 12 collinear starts. With the full k-points, and relaxed only where that promised a gain, this state lies 0.5 meV per Co below the state without moments. Relaxing this order promised next to no gain, so its structure is the one to which the parallel start relaxed."]}}